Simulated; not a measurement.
{"formula": "ZrCuGa2", "space_group": "P4/mmm", "property": "surface energy and work function", "of": {"face": "(0 0 1)", "terminations": ["ZrCu, with 2 Ga at 1.97 Å beneath it as cut", "2 Ga, with ZrCu at 1.97 Å beneath it as cut"]}, "method": {"name": "r²SCAN on a slab", "program": "dft", "known_error": "In our r²SCAN tests, work functions were 0.2 eV too low on average and up to 0.7 (37 faces of 16 crystals), and five elements' mean surface energies within 21% of measurement; compounds' are untested."}, "notes": ["The surface stress is rough: in our test on one face of a metal, it went from 0.8 to 1.9 N/m with the mesh and the thickness.", "The cut breaks 24.7 Cu–Ga (2.82 Å) and 24.7 Zr–Ga (2.82 Å) bonds per nm², for the two new faces together.", "The slab's two sides differ, so its energy and stress are their means, and any pair of numbers is in the order of the terminations.", "The slab is bare and stoichiometric. A learned potential (PET-OMat) chose its cut and starting positions, from which r²SCAN relaxed it, with its middle held. A reconstruction may have been missed, and no other thickness was tried."], "structure": {"cell": {"a": 4.025, "c": 3.948}, "sites": [["Zr", "1a", 0, 0, 0], ["Cu", "1c", 0.5, 0.5, 0], ["Ga", "2e", 0, 0.5, 0.5]], "relaxed_in": "r²SCAN", "starting_structure": "a calculated one from the Alexandria database", "slab": {"atoms": 16, "thickness_A": 15.8, "surface_cell": {"a": 4.03, "b": 4.03, "gamma": 90.0}}}, "values": {"mean_surface_energy_J_per_m2": 1.97, "work_function_eV": [3.74, 4.65], "mean_tensile_surface_stress_averaged_over_directions_N_per_m": 2.1, "outer_atoms_move_out_from_slab_middle_A": [{"Zr": 0.02, "Cu": -0.24}, {"Ga": -0.01}]}, "ground_state": {"method": "r²SCAN", "program": "dft", "energy_above_hull_meV_per_atom": 23, "magnetic_order": "none"}, "notes_on_the_results": {"notes": ["Another cut of this face gives 2.02 J/m²."]}, "run_times": {"this_property": ["The learned potential PET-OMat, first guess at the structure, which DFT may not use (4 atoms): 16 s on 4 vCPUs (AMD EPYC).", "The learned potential PET-OMat, screening and relaxations of candidate slabs, 3 runs (at most 112 atoms): from 22 s (1 face) to 1.9 min (13 faces) on 16 vCPUs, summing to 2.6 min.", "r²SCAN relaxation in a fixed cell, 3 runs (cell with vacuum): from 31 s (16 atoms, 81 k-points, 6 steps) to 79 s (32 atoms, 45 k-points, 7 steps) on 16 vCPUs (Intel Xeon), summing to 2.5 min.", "r²SCAN relaxation in a fixed cell (16 atoms, 90 k-points, cell with vacuum, 5 steps): 59 s on 4 vCPUs (Intel Xeon 6975P-C).", "r²SCAN single point, 3 runs: from 16 s (8 atoms, 1,666 k-points) to 86 s (32 atoms, 98 k-points, cell with vacuum) on 16 vCPUs (Intel Xeon), summing to 2.2 min.", "r²SCAN single point, 5 runs: from 15 s (4 atoms, 3,332 k-points) to 93 s (16 atoms, 196 k-points, cell with vacuum) on 4 vCPUs, summing to 4.1 min.", "Together these used 2.3 vCPU-hours.", "These runs were for 4 cuts of its faces together."]}}